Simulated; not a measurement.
{"formula": "Ag1.5Cu0.5CdSiS4", "space_group": "Pmn2_1", "property": "random alloy", "of": {"alloy": "(Ag1-xCux)2CdSiS4", "x": 0.25}, "method": {"name": "r²SCAN on a special quasirandom cell of 128 atoms, at 0 K and without the entropy of mixing; the gap is HSE06's without spin–orbit coupling, self-consistent on one k-point, plus what a dense mesh adds in the end members, and with degenerate band edges averaged", "program": "The DFT code, and icet 4.0 for the arrangement", "known_error": "In our tests on 80 compounds of Cu or Ag, HSE06 missed the measured gap by 0.35 eV on average, and was usually too narrow; in 15 alloys, mostly of tetrahedral semiconductors, its bowing was 0.2 eV off on average."}, "notes": ["The distances are means over each shared site's 4 nearest atoms.", "The formation energy is relative to fcc Ag, fcc Cu, hcp Cd, diamond Si and orthorhombic S₈."], "values": {"band_gap_eV": 2.21, "band_gap_with_spin_orbit_eV": 2.2, "gap_type": "direct", "valence_top_at": "Γ", "conduction_bottom_at": "Γ", "bowing_at_this_x_eV": 0.17, "end_members_gaps_in_this_structure_eV": {"Ag2CdSiS4": 2.2, "Cu2CdSiS4": 2.34}, "mixing_energy_meV_per_atom": 7.8, "interaction_parameter_eV_per_shared_site": 0.167, "formation_energy_eV_per_atom": -0.584, "density_g_per_cm3": 4.48, "volume_Å3_per_atom": 21.4, "volume_above_vegards_law_percent": -0.2, "mean_nearest_neighbour_distances_Å": {"Ag–S": 2.54, "Cu–S": 2.34}}, "structure": {"cell": {"a": 7.67, "b": 6.855, "c": 6.512}, "sites": [[{"Ag": 0.75, "Cu": 0.25}, "4b", 0.2432, 0.1741, 0], ["Cd", "2a", 0, 0.3585, 0.485], ["Si", "2a", 0, 0.6773, 0.9854], ["S", "2a", 0, 0.3839, 0.8768], ["S", "2a", 0, 0.6891, 0.3126], ["S", "4b", 0.2251, 0.8303, 0.8755]], "relaxed_in": "r²SCAN", "starting_structure": "one between the relaxed Ag2CdSiS4 and Cu2CdSiS4, both begun in the structure of Ag2CdSiS4, which is a calculated one from the Materials Cloud three-dimensional crystals database, as copied in the data set Massive Atomic Diversity"}, "ground_state": {"method": "r²SCAN", "program": "dft", "energy_above_hull_meV_per_atom": 8}, "notes_on_the_results": {"notes": ["The structure is the supercell's average, in Ag2CdSiS4's symmetry, and the atoms lie up to 0.28 Å from its sites. A learned potential took the relaxation's first steps, and DFT finished it."]}, "run_times": {"this_property": ["r²SCAN single point, 2 runs (16 atoms): 17 s (36 k-points, spin-polarised) and 30 s (120 k-points) on 4 vCPUs (AMD EPYC).", "r²SCAN relaxation (16 atoms, 36 k-points, 6 steps): 15 s on 16 vCPUs (AMD EPYC).", "r²SCAN single point with band energies (16 atoms, 36 k-points, bands at 66 k-points): 10 s on 16 vCPUs (AMD EPYC).", "r²SCAN single point with band energies (16 atoms, 36 k-points, bands at 4 k-points): 16 s on 4 vCPUs (AMD EPYC).", "The learned potential PET-MAD, first guess at the structure, which DFT may not use (16 atoms): 9 s on 4 vCPUs (Intel Xeon).", "r²SCAN single point, 5 runs (16 atoms): from 23 s (64 k-points) to 31 s (36 k-points, spin-polarised) on 4 vCPUs (Intel Xeon), summing to 2.3 min.", "r²SCAN relaxation, 3 runs (16 atoms): from 18 s (24 k-points, 2 steps) to 32 s (36 k-points, 6 steps) on 4 vCPUs (Intel Xeon), summing to 72 s.", "r²SCAN relaxation (128 atoms, 2×2×2 k-mesh, 5 steps): 3.3 min on 16 vCPUs (Intel Xeon).", "r²SCAN single point with band energies, 2 runs: 17 s (16 atoms, 36 k-points, bands at 72 k-points) and 39 s (128 atoms, 1 k-point, bands at 2 k-points) on 16 vCPUs (Intel Xeon).", "r²SCAN single point with band energies, 3 runs (16 atoms): from 9 s (36 k-points, bands at 4 k-points) to 30 s (8 k-points, bands at 2 k-points) on 4 vCPUs, summing to 53 s.", "The learned potential PET-MAD, relaxations of the shaken end members, with the choice of their supercell (128 atoms): 89 s on 4 vCPUs (AMD EPYC).", "HSE06 single point with band energies, 4 runs (16 atoms, bands at 2 k-points): from 25 s (36 k-points) to 71 s (8 k-points) on 16 vCPUs (Intel Xeon), summing to 3.1 min.", "icet and the learned potential PET-MAD, search for a special quasirandom structure, and its relaxation to start DFT from (128 atoms): 1.9 min on 4 vCPUs (AMD EPYC).", "r²SCAN+SOC single point with band energies, 2 runs (16 atoms, 8 k-points, bands at 2 k-points): 67 to 72 s each on 4 vCPUs (Intel Xeon).", "HSE06 single point with unfolded bands (128 atoms, 1 k-point, bands at 2 k-points): 24 min on 32 vCPUs (AMD EPYC).", "Together these used 16 vCPU-hours.", "Its runs, timed or not, include those on its pure end members."]}}